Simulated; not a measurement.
{"formula": "NbSeBr", "space_group": "R3m", "property": "effective masses", "method": {"name": "r²SCAN without spin–orbit coupling or phonons, as the bare bands' conductivity masses, averaged over each edge's carriers at 300 K", "program": "The DFT code and BoltzTraP2 26.3.1"}, "notes": ["A carrier's mass is the harmonic mean over directions.", "The distance to the next band is the least at one k-point, among the states within 0.1 eV of the edge.", "A density-of-states mass is that of one band with both spins which would hold as many carriers.", "The moments are held in their order, which a real crystal may have lost at 300 K. Another order, even of nearly the same energy, can halve or double a heavy mass.", "Coordinates of k are in the reciprocal axes of the conventional cell.", "The remaining notes are on the crystal's structure and ground state.", "r²SCAN can choose the wrong magnetic order, or give one to a crystal that really has none."], "caution": "Some of these results are doubtful; see the notes after them.", "structure": {"cell": {"a": 7.547, "c": 17.775}, "sites": [["Nb", "3a", 0, 0, 0], ["Nb", "9b", 0.1395, 0.8605, 0.8749], ["Se", "3a", 0, 0, 0.7753], ["Se", "9b", 0.1515, 0.8485, 0.6146], ["Br", "3a", 0, 0, 0.2792], ["Br", "9b", 0.1565, 0.8435, 0.1153]], "relaxed_in": "r²SCAN", "starting_structure": "a calculated one from the Materials Project"}, "values": {"electron_mass_mₑ": 4.6, "electron_masses_by_direction_mₑ": {"in the ab plane": 4.5, "along c": 4.7}, "electron_density_of_states_mass_mₑ": 5.3, "effective_density_of_conduction_states_at_300_K_per_cm3": 3.1e+20, "conduction_bottom_at": "zone-boundary point k = (0, 0.5, 1)", "distance_to_the_next_conduction_band_of_its_spin_eV": 0.06, "distance_to_the_conduction_bottom_of_the_other_spin_eV": 0.15, "hole_mass_mₑ": 7.2, "hole_masses_by_direction_mₑ": {"in the ab plane": 5.5, "along c": 19}, "hole_density_of_states_mass_mₑ": 8.6, "effective_density_of_valence_states_at_300_K_per_cm3": 6.4e+20, "valence_top_at": "zone-boundary point k = (0, 0.5, 1)", "distance_to_the_next_valence_band_of_its_spin_eV": 0.07, "distance_to_the_valence_top_of_the_other_spin_eV": 0.24}, "ground_state": {"method": "r²SCAN", "program": "dft", "energy_above_hull_meV_per_atom": 4, "magnetic_order": "ferromagnetic", "kind_of_order_is_decided_in_this_method": false}, "notes_on_the_results": {"notes": ["The gap of these bands, 0.55 eV, is well under HSE06's, 1.11, so their edges may be other states than the real ones, or have other shapes.", "The remaining notes are on the crystal's structure and ground state.", "The crystal's relaxation began in space group F-43m with 12 atoms in the primitive cell, and didn't keep that symmetry.", "The magnetic order is undecided, since the lowest states are too close to rank with confidence.", "Without a U, the gap in r²SCAN of a compound with moments on an open d shell can be several times too narrow."], "on_the_method": {"known_error": "We have no test on magnets or on bands as narrow as its electrons' and holes', whose masses depend strongly on the functional, and whose real carriers often hop as small polarons."}}, "run_times": {"this_property": ["r²SCAN single point with band energies, 5 runs (12 atoms, 5×5×5 k-mesh, spin-polarised): from 22 s (bands at 32 k-points) to 78 s (bands at 320 k-points) on 16 vCPUs, summing to 3.5 min.", "BoltzTraP2, band interpolation and Boltzmann transport (12 atoms, 8 bands, 249 irreducible k-points): 5 s on 4 vCPUs (Intel Xeon).", "Together these used 57 vCPU-minutes."]}}